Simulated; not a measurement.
{"material": "amorphous Ge₃₈Sb₂₃Se₃₉", "nominal_atomic_percent": {"Ge": 38.0, "Sb": 23.0, "Se": 39.0}, "how_its_cells_were_made": "A learned potential (a NEP) cooled 6 melts of about 100 atoms (starting temperature 1200 K) at 0.7 K/ps, under 0.3 GPa, and another, PET-MAD, annealed them. VASP, in r²SCAN+rVV10 without spin, then relaxed each glass's atoms and volume at 0 K. The melts were cooled under a load, which was chosen to bring six trial glasses near their measured densities. So fast a quench leaves more disorder than a real glass has, and the composition may really crystallise or unmix.", "cell": "Number 3 of 6. One cell's values scatter about the glass's.", "atoms_in_the_cell": {"Ge": 37, "Sb": 22, "Se": 38}, "structure": {"method": "A learned potential's quench, last relaxed in r²SCAN+rVV10 by our DFT code.", "cubic_cell_side_angstrom": 14.029, "positions_angstrom": {"Ge": [[1.46, 7.74, 13.58], [0.93, 4.28, 11.73], [7.83, 11.03, 6.58], [3.68, 7.55, 0.55], [6.39, 4.75, 13.43], [9.2, 3.89, 9.32], [2.14, 10.31, 10.51], [8.17, 11.19, 0.78], [9.6, 10.57, 2.87], [12.21, 2.1, 13.47], [4.86, 12.61, 5.0], [13.35, 7.72, 10.52], [1.82, 5.63, 8.45], [2.66, 2.01, 0.09], [13.06, 11.27, 9.08], [10.7, 3.99, 13.15], [10.67, 5.03, 10.87], [7.75, 8.56, 6.55], [6.13, 2.61, 2.54], [5.08, 3.47, 5.6], [0.47, 5.44, 13.81], [5.96, 9.31, 9.48], [8.94, 0.97, 13.99], [9.13, 0.17, 3.93], [12.56, 8.94, 8.4], [3.35, 4.15, 11.1], [6.15, 11.54, 8.3], [5.86, 8.51, 13.99], [2.93, 9.89, 3.28], [0.08, 1.93, 11.96], [5.86, 9.86, 11.92], [6.47, 5.11, 6.84], [6.77, 4.35, 9.16], [10.15, 11.78, 7.11], [11.94, 7.71, 12.55], [12.38, 12.71, 4.77], [12.12, 5.78, 14.02]], "Sb": [[13.29, 5.13, 9.78], [9.63, 7.38, 5.05], [13.36, 1.95, 1.85], [11.56, 6.3, 6.97], [13.35, 4.81, 5.18], [11.28, 6.1, 2.46], [10.39, 3.64, 6.96], [11.1, 3.12, 3.15], [5.48, 5.79, 11.03], [12.0, 10.08, 13.71], [2.49, 10.12, 7.79], [5.42, 7.35, 5.92], [8.46, 4.7, 5.1], [1.49, 3.92, 1.69], [7.85, 0.63, 8.25], [8.98, 3.39, 1.13], [2.47, 3.05, 5.04], [4.08, 7.74, 8.41], [2.96, 0.24, 3.8], [1.05, 12.49, 2.41], [9.66, 1.47, 10.3], [1.37, 0.53, 8.58]], "Se": [[3.18, 7.58, 2.89], [7.97, 10.95, 12.4], [6.26, 10.03, 1.72], [6.3, 1.58, 4.81], [4.52, 10.22, 5.01], [10.01, 7.29, 11.23], [4.95, 4.57, 3.42], [13.25, 1.21, 9.86], [1.33, 0.24, 13.17], [10.85, 12.8, 2.73], [11.61, 10.5, 5.76], [10.6, 13.96, 6.17], [7.72, 1.54, 12.02], [7.09, 12.9, 9.97], [0.6, 8.44, 7.19], [7.33, 12.21, 4.54], [0.66, 1.68, 6.34], [2.95, 3.49, 8.8], [3.86, 11.31, 11.86], [0.86, 10.62, 4.2], [0.2, 11.61, 11.16], [1.79, 7.88, 11.15], [10.76, 11.98, 9.42], [11.01, 0.01, 13.31], [0.13, 12.56, 7.39], [3.31, 11.4, 1.53], [5.83, 2.16, 8.82], [11.41, 9.18, 2.02], [0.5, 9.78, 0.27], [3.98, 5.27, 0.07], [1.86, 5.54, 5.95], [13.69, 6.53, 3.29], [4.56, 13.09, 7.32], [7.49, 6.85, 0.18], [4.22, 2.25, 12.3], [8.11, 8.43, 8.92], [4.23, 0.81, 1.58], [7.52, 13.56, 1.23]]}}, "density": {"method": "The volume that VASP's r²SCAN+rVV10 gave after the learned potential's quench.", "known_error": "It was about 4% under the measured density in 32 chalcogenide glasses and films.", "g_per_cm3": 5.03}, "thermal_conductivity": {"method": "Calculated by the harmonic theory of Allen and Feldman, in r²SCAN+rVV10 without spin, by our plane-wave PAW DFT code. That relaxed the cell's atoms again at its volume, to 0.003 eV/Å, and found its force constants by perturbation theory, at 300 eV and Γ. They were interpolated to 4×4×4 wavevectors, with the long-ranged forces of the Born charges. A mode's diffusivity sums its couplings to the others by the heat flux, and we gave that sum's delta function a Gaussian's standard deviation of 0.41 meV, which is four spacings of the lower half of the modes. The modes have Bose–Einstein statistics, and the structure is frozen at every temperature. Anharmonicity, the long free paths of sound waves, any electrons' heat and a film's interfaces are left out.", "known_error": "It usually reads low, and it failed its check on changes. For about 35 chalcogenide glasses and films at room temperature, it gave a median of about 0.75 of the measured value, and 0.6 to 1.15 for eight in ten. Most bulk selenides read about 0.7, as did Ge₂Sb₂Te₅, the best-measured film, while one laboratory's films and two Te-rich glasses mostly read high. It followed the changes among bulk Ge–Ga–Se glasses, but among like tellurides it did worse than assuming none. Other temperatures are unchecked, and many such glasses soften or crystallise below 600 K.", "at_300_k_w_per_m_k": 0.171, "along_x_y_and_z_at_300_k_w_per_m_k": [0.184, 0.16, 0.169], "by_temperature_w_per_m_k": {"100 K": 0.155, "150 K": 0.164, "200 K": 0.168, "250 K": 0.17, "300 K": 0.171, "400 K": 0.173, "500 K": 0.173, "600 K": 0.173}}, "dielectric_response": {"method": "Perturbation theory in r²SCAN+rVV10 by our DFT code, on one shifted k-point, with the ions' part from the harmonic modes at Γ. One soft mode can dominate that part in a cell.", "known_error": "These weren't checked against measurements, and defect levels in a quenched cell's gap can inflate them. In 99 chalcogenide cells the electronic constant was a median 6% above that of a method in VASP, and the static one 9%. In this cell, the program warned that the k-points may be too few for this response.", "electronic_dielectric_constant": 14.9, "static_dielectric_constant": 23.8, "mean_born_charges_e": {"Ge": 1.51, "Sb": 0.84, "Se": -1.96}}, "run_times": ["r²SCAN+rVV10 relaxation, perturbation theory with a field and Allen–Feldman sums in our DFT code (97 atoms): 886 s on 16 vCPUs (AMD EPYC)."]}